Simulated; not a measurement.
{"series": "on bare Pt(111): BL₃ dissociates at its bond to L", "what_changes": "the ligand L", "about": "These values are gathered from the members' own records, and the series may have further members that aren't given here. A pair of members is compared in the methods that have both. The methods disagree on it if two put it in opposite orders, each by more than any stated margin, and it's otherwise too close to tell if one is within that margin. Signs are counted likewise. A percentage is null where the mean size is within the margin. Agreement between methods doesn't show that they're right.", "quantities": [{"quantity": "the adsorption energy, in eV", "methods_and_checks": ["Plane-wave PAW DFT on slabs in the DFT code, with no zero-point terms. A learned potential proposed the structures, r²SCAN+rVV10 converged them, and any other method is a single point on those. This sort of step missed our check against measurements. Against 10 barriers from the gas to the dissociation of H₂, CH₄ and NH₃ on elemental metals, derived from experiments, r²SCAN+rVV10 was off by 0.34 eV on average (55% of their mean size), and too low in 9. Of 24 differences over 0.3 eV between those cases, r²SCAN+rVV10 had the right sign in 24, and was off by 0.26 eV (35%) on average. Most of the references are for a rigid face, where ours relaxes. That of H₂ on Ru is on the way in from the gas, where ours is a later saddle. No precursor was checked. RPBE has no dispersion term, so can put a state that dispersion binds, as it does a large adsorbed molecule, far too high. The methods' agreement is therefore also counted without it."], "members": [{"member": "Cl", "note": "Its own record lists a doubt.", "r²SCAN+rVV10": -1.21, "rev-vdW-DF2": -0.91, "RPBE": 0.38}, {"member": "H (monomer)", "note": "Its own record lists a doubt.", "r²SCAN+rVV10": -2.63, "rev-vdW-DF2": -2.22, "RPBE": -1.56}], "agreement": {"margin": 0.03, "all methods but RPBE": {"on_each_member's_sign": {"agree": 2, "disagree": 0}, "on_each_pair's_order": {"agree": 1, "disagree": 0}}, "all methods": {"on_each_member's_sign": {"agree": 1, "disagree": 1}, "on_each_pair's_order": {"agree": 1, "disagree": 0}}, "rev-vdW-DF2 against r²SCAN+rVV10": {"on_each_member's_sign": {"agree": 2, "disagree": 0}, "on_each_pair's_order": {"agree": 1, "disagree": 0}, "mean_difference": 0.355, "mean_absolute_difference_as_percent_of_the_mean_size": 18.5, "mean_absolute_difference_in_changes_between_members_as_percent_of_their_mean_size": 7.7}, "RPBE against r²SCAN+rVV10": {"on_each_member's_sign": {"agree": 1, "disagree": 1}, "on_each_pair's_order": {"agree": 1, "disagree": 0}, "mean_difference": 1.33, "mean_absolute_difference_as_percent_of_the_mean_size": 69.3, "mean_absolute_difference_in_changes_between_members_as_percent_of_their_mean_size": 36.6}}}]}